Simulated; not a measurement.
{"series": "Competing phases: rutile TiO₂ with 1 Dy for Ti in 8 formula units, made neutral, in the lowest arrangement found, stress-free", "what_changes": "what makes it neutral", "about": "These values are gathered from the members' own records, and the series may have further members that aren't given here. A pair of members is compared in the methods that have both. The methods disagree on it if two put it in opposite orders, each by more than any stated margin, and it's otherwise too close to tell if one is within that margin. Signs are counted likewise. A percentage is null where the mean size is within the margin. Agreement between methods doesn't show that they're right.", "quantities": [{"quantity": "the anatase phase's energy over the rutile one's, in meV per formula unit", "methods_and_checks": ["DFT in VASP at 0 K, in small ordered cells, from structures that the learned potential PET-MAD proposed. Each functional has its own relaxations, but for HSE06, which is on the r²SCAN+rVV10 structures. Of the checks against measurements that bear on such cells, r²SCAN+rVV10 passed none and missed 1, as the members' records say. A doped cell is one arrangement in one shape of cell, either of which can decide the sign of a change. Every method here puts undoped anatase, brookite and α-PbO₂-type TiO₂ below rutile, though all three are measured to lie above it."], "members": [{"member": "1 F for O", "note": "From some starts the learned potential relaxed the anatase cell into another structure, which it put about 8 meV per formula unit lower, so that cell is probably only metastable. ", "r²SCAN+rVV10": -29.7, "PBEsol": -80.3, "LDA": -61.2, "HSE06": -113.1}, {"member": "1 Ta for Ti", "note": "As the cell repeats, its added Dy and Ta atoms form endless rows of sites under 4.7 Å apart. ", "r²SCAN+rVV10": -13.3, "PBEsol": -69.7, "LDA": -42.9, "HSE06": -104.1}, {"member": "1 interstitial H", "r²SCAN+rVV10": 2.2, "PBEsol": -48.0, "LDA": -26.8, "HSE06": -77.4}], "agreement": {"margin": 1.5, "all methods": {"on_each_member's_sign": {"agree": 2, "disagree": 1}, "on_each_pair's_order": {"agree": 3, "disagree": 0}}, "PBEsol against r²SCAN+rVV10": {"on_each_member's_sign": {"agree": 2, "disagree": 1}, "on_each_pair's_order": {"agree": 3, "disagree": 0}, "mean_difference": -52.4, "mean_absolute_difference_as_percent_of_the_mean_size": 347.8, "mean_absolute_difference_in_changes_between_members_as_percent_of_their_mean_size": 19.4}, "LDA against r²SCAN+rVV10": {"on_each_member's_sign": {"agree": 2, "disagree": 1}, "on_each_pair's_order": {"agree": 3, "disagree": 0}, "mean_difference": -30.0, "mean_absolute_difference_as_percent_of_the_mean_size": 199.3, "mean_absolute_difference_in_changes_between_members_as_percent_of_their_mean_size": 7.8}, "HSE06 against r²SCAN+rVV10": {"on_each_member's_sign": {"agree": 2, "disagree": 1}, "on_each_pair's_order": {"agree": 3, "disagree": 0}, "mean_difference": -84.6, "mean_absolute_difference_as_percent_of_the_mean_size": 561.5, "mean_absolute_difference_in_changes_between_members_as_percent_of_their_mean_size": 35.1}}}, {"quantity": "the α-PbO₂-type phase's energy over the rutile one's, in meV per formula unit", "methods_and_checks": ["DFT in VASP at 0 K, in small ordered cells, from structures that the learned potential PET-MAD proposed. Each functional has its own relaxations, but for HSE06, which is on the r²SCAN+rVV10 structures. Of the checks against measurements that bear on such cells, r²SCAN+rVV10 passed none and missed 1, as the members' records say. A doped cell is one arrangement in one shape of cell, either of which can decide the sign of a change. Every method here puts undoped anatase, brookite and α-PbO₂-type TiO₂ below rutile, though all three are measured to lie above it."], "members": [{"member": "1 F for O", "note": "The α-PbO₂-type cell is partly rebuilt, since its framework has 2 bonds that the ideal phase lacks. ", "r²SCAN+rVV10": -49.5, "PBEsol": -33.1, "LDA": -53.8, "HSE06": -16.7}, {"member": "1 Ta for Ti", "note": "As the cell repeats, its added Dy and Ta atoms form endless rows of sites under 4.7 Å apart. The α-PbO₂-type cell is partly rebuilt, since its framework has 4 bonds that the ideal phase lacks. ", "r²SCAN+rVV10": -98.0, "PBEsol": -84.9, "LDA": -129.3, "HSE06": -50.6}], "agreement": {"margin": 1.5, "all methods": {"on_each_member's_sign": {"agree": 2, "disagree": 0}, "on_each_pair's_order": {"agree": 1, "disagree": 0}}, "PBEsol against r²SCAN+rVV10": {"on_each_member's_sign": {"agree": 2, "disagree": 0}, "on_each_pair's_order": {"agree": 1, "disagree": 0}, "mean_difference": 14.7, "mean_absolute_difference_as_percent_of_the_mean_size": 20.0, "mean_absolute_difference_in_changes_between_members_as_percent_of_their_mean_size": 6.8}, "LDA against r²SCAN+rVV10": {"on_each_member's_sign": {"agree": 2, "disagree": 0}, "on_each_pair's_order": {"agree": 1, "disagree": 0}, "mean_difference": -17.8, "mean_absolute_difference_as_percent_of_the_mean_size": 24.1, "mean_absolute_difference_in_changes_between_members_as_percent_of_their_mean_size": 55.7}, "HSE06 against r²SCAN+rVV10": {"on_each_member's_sign": {"agree": 2, "disagree": 0}, "on_each_pair's_order": {"agree": 1, "disagree": 0}, "mean_difference": 40.1, "mean_absolute_difference_as_percent_of_the_mean_size": 54.4, "mean_absolute_difference_in_changes_between_members_as_percent_of_their_mean_size": 30.1}}}]}